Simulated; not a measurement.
{"formula": "SnH5C2PO3", "space_group": "Cc", "property": "Seebeck coefficient against doping and temperature", "of": {"carriers": "holes"}, "method": {"name": "Boltzmann equation at a constant relaxation time, on HSE06's bands with spin–orbit coupling, as our own script fitted them to its levels and r²SCAN's", "program": "The DFT code and BoltzTraP2 26.3.1", "known_error": "In our only tests with gaps over 1 eV in r²SCAN, on three oxides and TiCoSb, whose gaps reach 2.2 eV, it fell short of all 14 measured coefficients, typically by a third. Our checks add no k-points between the lines that a note describes, so a value can occasionally be off by several times what they show, above all where many bands cross near an edge, as in a supercell."}, "notes": ["Each mass is that of one parabolic band with as many holes and the same conductivity or Seebeck coefficient.", "The values without an axis are for grains of all orientations side by side. In so low a symmetry the axes are the conductivity's principal ones, which are found anew at each doping and temperature.", "While one sign of carrier conducts, the coefficient depends on how the relaxation time changes with energy, and not on its length. The second set of values has scattering in proportion to the density of states, which in doped crystals missed measurements by more, nearly always falling short, and sometimes had the wrong sign.", "Doping only moves the Fermi level in the static crystal's bands, which is crude at 10²¹ per cm³. Phonon drag and polarons are left out, and whether the crystal can be so doped or so heated isn't calculated.", "The remaining notes are on the crystal's structure and ground state.", "The gap in r²SCAN+rVV10 is typically 20 to 30% too narrow, by our tests."], "caution": "Some of these results are doubtful; see the notes after them.", "values": {"net_doping_per_cm3": [1e+18, 1e+19, 1e+20, 1e+21], "seebeck_coefficient_microvolt_per_K": {"300 K": [748, 550, 352, 160], "600 K": [799, 601, 402, 202], "900 K": [820, 621, 422, 221]}, "seebeck_coefficient_with_scattering_by_density_of_states_microvolt_per_K": {"300 K": [734, 536, 343, 185], "600 K": [840, 642, 444, 250], "900 K": [861, 663, 464, 263]}, "seebeck_coefficient_by_axis_microvolt_per_K": {"best conducting": {"300 K": [747, 549, 352, 161], "600 K": [801, 603, 404, 205], "900 K": [824, 626, 427, 227]}, "second": {"300 K": [764, 565, 367, 173], "600 K": [805, 606, 408, 206], "900 K": [817, 618, 420, 216]}, "third": {"300 K": [716, 518, 320, 122], "600 K": [754, 555, 356, 152], "900 K": [771, 573, 374, 170]}}, "conductivity_over_relaxation_time_1e18_per_ohm_m_s": {"300 K": [0.0058, 0.058, 0.57, 5.2], "600 K": [0.0048, 0.048, 0.47, 4.5], "900 K": [0.0044, 0.044, 0.44, 4.3]}, "conductivity_over_relaxation_time_by_axis_1e18_per_ohm_m_s": {"best conducting": {"300 K": [0.012, 0.12, 1.2, 10], "600 K": [0.0097, 0.097, 0.96, 9.2], "900 K": [0.0091, 0.091, 0.91, 8.9]}, "second": {"300 K": [0.0041, 0.041, 0.4, 3.8], "600 K": [0.0036, 0.036, 0.36, 3.5], "900 K": [0.0034, 0.034, 0.34, 3.3]}, "third": {"300 K": [0.0016, 0.016, 0.16, 1.3], "600 K": [0.00096, 0.0096, 0.095, 0.81], "900 K": [0.00071, 0.0071, 0.07, 0.62]}}, "fermi_level_below_the_valence_band_top_eV": {"300 K": [-0.17, -0.11, -0.04, 0.03], "600 K": [-0.38, -0.26, -0.14, -0.01], "900 K": [-0.6, -0.42, -0.24, -0.05]}, "conductivity_mass_in_electron_masses": {"300 K": [4.8, 4.9, 4.9, 5.4], "600 K": [5.9, 5.9, 6.0, 6.2], "900 K": [6.4, 6.4, 6.4, 6.6]}, "seebeck_mass_in_electron_masses": {"300 K": [7.2, 7.2, 7.2, 6.7], "600 K": [5.3, 5.3, 5.3, 4.9], "900 K": [4.2, 4.2, 4.1, 3.8]}, "highest_power_factor_over_relaxation_time_1e10_W_per_m_K2_s": {"300 K": 13, "600 K": 19, "900 K": 21}, "doping_at_that_power_factor_per_cm3": {"300 K": 8e+20, "600 K": 1e+21, "900 K": 1e+21}, "seebeck_coefficient_at_that_power_factor_microvolt_per_K": {"300 K": 176, "600 K": 202, "900 K": 221}, "gap_of_these_bands_eV": 5.05}, "structure": {"cell": {"a": 4.597, "b": 18.291, "c": 6.396, "beta": 99.19}, "sites": [["Sn", "4a", 0, 0.0707, 0], ["H", "4a", 0.0702, 0.2632, 0.188], ["H", "4a", 0.1562, 0.3739, 0.8399], ["H", "4a", 0.2418, 0.2433, 0.9662], ["H", "4a", 0.3222, 0.1696, 0.366], ["H", "4a", 0.411, 0.3044, 0.1615], ["C", "4a", 0.0313, 0.3497, 0.9548], ["C", "4a", 0.1988, 0.2866, 0.0749], ["P", "4a", 0.4401, 0.0774, 0.621], ["O", "4a", 0.2245, 0.4647, 0.2136], ["O", "4a", 0.231, 0.0273, 0.4747], ["O", "4a", 0.3017, 0.1122, 0.7995]], "relaxed_in": "r²SCAN+rVV10", "starting_structure": "a measured one from the Crystallography Open Database"}, "ground_state": {"method": "r²SCAN+rVV10", "program": "dft", "energy_above_hull_meV_per_atom": 17, "magnetic_order": "none"}, "notes_on_the_results": {"notes": ["The bands are r²SCAN's, corrected by a fit to HSE06's own levels at 44 k-points. Near the edges the fit misses a point that is left out of it by about 1 meV, on average.", "The bands have a gap of 5.05 eV, against a gap of 4.36 eV in r²SCAN with spin–orbit coupling.", "Within 0.3 eV of their top, the valence bands have maxima at a point near k = (0, 0, 0.3) (2 valleys) and at the zone-boundary point k = (0, 0, 0.5) (one valley, in one spin–orbit branch, 0.11 eV lower). Here k is in the reciprocal axes of the conventional cell. Valleys with a barrier of under 15 meV between them count as one. Where the coupling parts the spins, a valley that is named for a point may lie beside it. Where two bands cross, the interpolation can make the crossing look like a valley.", "The sums count the calculated bands' states within 1.2 eV of the band edges, with BoltzTraP2's limit on the Fermi function's argument (fd._FD_XMAX) set to 60. For the second set, our script finds the mean squared velocity at each energy in bins of 0.005 meV, on up to eight randomly shifted k-meshes.", "BoltzTraP2 interpolated the bands from 643 k-points that symmetry leaves distinct, and misses further points near the edges by about 1 meV. The crystal's lattice planes lie up to 9.1 Å apart, so each k-point near a band edge was put on a line of 12 across the zone, at right angles to those planes. As a check, the sums were repeated with lines of half as many, and with a Fourier series that is smoother from one line to the next, each time with other random shifts. That changes the given tables of Seebeck coefficients and conductivities by 2% or less, with a coefficient's size taken as at least 86 μV/K and at most 500.", "The highest power factor is sought among the dopings of 10¹⁷ to 10²¹ per cm³ that give the coefficient the carriers' own sign, and leave the Fermi level within 0.5 eV of the gap. At 600 and 900 K it is still rising at one of those limits."]}, "run_times": {"this_property": ["r²SCAN single point (24 atoms, 40 k-points): 16 s on 4 vCPUs (AMD EPYC).", "r²SCAN single point (24 atoms, 162 k-points): 14 s on 16 vCPUs (AMD EPYC).", "r²SCAN single point with band energies, 2 runs (24 atoms, 40 k-points): 13 s (bands at 43 k-points) and 16 s (bands at 104 k-points) on 16 vCPUs (AMD EPYC).", "r²SCAN single point with band energies (24 atoms, 40 k-points, bands at 15 k-points): 17 s on 4 vCPUs (AMD EPYC).", "r²SCAN+SOC single point with band energies, 6 runs (24 atoms, 40 k-points): from 18 s (bands at 8 k-points) to 70 s (bands at 57 k-points) on 16 vCPUs (AMD EPYC), summing to 4.4 min.", "Gaussian-process model of a hybrid's correction to the bands, 3 runs: 2 s each on 4 vCPUs (Intel Xeon), summing to 6 s.", "HSE06+SOC single point with band energies, 2 runs (24 atoms, 15 k-points, light settings): 2.5 min (bands at 16 k-points) and 3.0 min (bands at 20 k-points) on 16 vCPUs (AMD EPYC).", "r²SCAN+SOC single point with band energies, 3 runs (24 atoms, 40 k-points): from 82 s (bands at 120 k-points) to 2.3 min (bands at 119 k-points) on 16 vCPUs (Intel Xeon), summing to 5.1 min.", "BoltzTraP2, band interpolation and Boltzmann transport, 3 runs (24 atoms, 10 bands): from 21 s to 23 s (both of those: 643 irreducible k-points) on 4 vCPUs (AMD EPYC), summing to 67 s.", "BoltzTraP2, band interpolation and search for valleys (24 atoms, 10 bands, 291 irreducible k-points): 4 s on 4 vCPUs (AMD EPYC).", "Together these used 4.3 vCPU-hours."]}}